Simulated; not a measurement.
{"step": "CH3CH2CH2CH3* → CH3CH2CH2CH2* + H*", "face": "hexagonal MoSi₂(10-11)", "about": "Part of a network of reactions for the thermal atomic layer deposition of MoSi2 on itself. The slab was cut from the crystal at rev-vdW-DF2's lattice (a = 4.612, c = 6.600 Å), and is 6.8 Å thick, with its lowest 45% of atoms held and Si outermost. In rev-vdW-DF2 it had the lowest surface energy, by only 0.7%, of 24 endings of 6 low-index faces that aren't polar, each in its smallest cell, at chemical potentials midway between those of the film's equilibria with its two neighbouring solids. In rev-vdW-DF2's tests of this slab with Cl, CO and an adatom, a finer k-mesh than the energies' moved an energy of adsorption by up to 0.02 eV (1.5%), a wider cell (where the site was the same) by 0.02 eV (1.3%), and more held layers by 0.03 eV (2.0%), where the percentages are of those energies' mean size. The solid MoSi2 of a cycle's reactions is the usual form, against which this one's static energy is +0.028 eV an atom in rev-vdW-DF2. The film is taken to be this form of the crystal, though it may grow in another, or be amorphous.", "method": "Plane-wave PAW DFT in our DFT code. rev-vdW-DF2 made the structures and vibrations, from starts that learned potentials proposed, and r²SCAN+rVV10, optB88-vdW and RPBE are single points on those structures. optB88-vdW is close kin to rev-vdW-DF2, so their agreement shows little, and RPBE has no dispersion, so it binds large fragments too weakly. A star marks what is adsorbed. Each fragment is alone in its cell on a clean face, where a film that grows is crowded and rough. Energies are electronic, with no zero-point energy unless they say so. The slab is Mo18Si42, with its lowest 27 atoms held, in a cell of 1.07 nm² by 25 Å, with a dipole correction. Its k-mesh is 2×2 shifted for structures and 3×3 for energies, which are extrapolated from a Gaussian smearing of 0.2 eV. Each energy had a search for lower electronic states. rev-vdW-DF2's also tested for a magnet, and the other methods have spin only where it found one. Wavenumbers are with the slab held still, so by the reduced mass the stretch of a bond to one of its atoms is too low, by up to about half where that atom is much the lighter. Reactants and products are each at their lowest found, and apart, from runs that aren't among those timed here. Free molecules and solids were relaxed in rev-vdW-DF2 too, in cells and meshes of their own, and each method has one cutoff for them and the slab. Atoms count as bonded within 1.22 times the sum of their covalent radii plus 0.1 Å, and hollows of different stacking aren't told apart.", "search": "The learned potential PET-MAD began 18 scans and 40 guesses with the bonds half made, and refined the lowest, which it also tried at 24 other places. Another learned potential climbed from 32 copies of the lowest tops. DFT tried 4 of the lowest paths, and a lower one may exist. Moves between sites and conformers are taken to be faster than the step. One calculator jumped between all these structures, which is the likely cause of any warning on its trajectory's energy.", "known_errors": ["Against 15 barriers of small molecules on Ru, Rh, Ir and NiAl, derived from measurements (three are those of functionals that match molecular beams, one of them RPBE), the mean absolute error was 0.41 eV (46% of the mean size) in rev-vdW-DF2, 0.50 (55%) in r²SCAN+rVV10, 0.35 (39%) in optB88-vdW and 0.16 (18%) in RPBE. On average rev-vdW-DF2 put the 7 from the gas 0.56 eV (77%) too low, the 5 splittings on the surface 0.29 eV (31%) too low and the 3 recombinations 0.28 eV (22%) too high. In rev-vdW-DF2, 29 differences between them of over 0.2 eV (0.87 on average) were 58% off, and 86% had the right sign. So rev-vdW-DF2 missed our pass mark (0.2 eV and 25%, with differences under 50% off and 85% right in sign). RPBE met it. Trends between faces are barely tested. No measured case had a halogen, a precursor or a large ligand, or was on Mo or a silicide.", "A random 162 steps were searched again on PET-MAD alone, about three times as hard and from another seed. In rev-vdW-DF2 its top was over 0.1 eV lower (about 14% of a typical barrier) in 24, and that much higher in 11. Only 10 of the lower ones were converged saddles that lead to the products, and those were at most 0.5 eV lower.", "As a test of the program alone, VASP made r²SCAN+rVV10 single points on the same structures for 1099 steps of smaller fragments without spin. Its barriers differed from our DFT code's by a mean 0.004 eV (0.6% of their mean size), and by at most 0.03."], "outcome": "The top is a saddle that was converged on DFT's forces, with a negative curvature along its mode. DFT relaxations from its two sides gave the structures before and after it. Those could stop at 0.05 eV/Å, so either may be a shelf and no true minimum.", "top_above_the_reactants_eV": {"rev-vdW-DF2": 1.5, "r²SCAN+rVV10": 1.47, "optB88-vdW": 1.62, "RPBE": 1.67, "range": "0.20 eV, 13% of their mean size (0.15 eV without RPBE)"}, "top_above_the_free_molecule_eV": {"rev-vdW-DF2": 1.09, "r²SCAN+rVV10": 1.08, "optB88-vdW": 1.12, "RPBE": 1.87, "range": "0.79 eV, 61% of their mean size (0.04 eV without RPBE)", "signs": "agree"}, "reaction_energy_eV": {"rev-vdW-DF2": -0.29, "r²SCAN+rVV10": -0.49, "optB88-vdW": -0.23, "RPBE": -0.01, "range": "0.48 eV, 188% of their mean size (0.26 eV without RPBE)", "signs": "too near zero to tell"}, "rates": {"about": "By transition-state theory, at kT/h over the highest in free energy of the top and the two sides, with no tunnelling, diffusion or count of equivalent paths. Where two fragments meet, a constant is per site, and is to be multiplied by both coverages. The adsorbate's atoms vibrate harmonically on a rigid slab, with imaginary modes and those under 50 cm⁻¹ raised to that, which understates the entropy of what is loosely bound.", "°C": [200, 300, 400], "forward": {"rev-vdW-DF2_zero_point_change_to_the_top_eV": -0.13, "rev-vdW-DF2_prefactor_over_the_top_at_300_°C_per_s": "3.1e+11", "log10_rate_constant_per_s": {"rev-vdW-DF2": [-3.1, -0.5, 1.3], "r²SCAN+rVV10": [-2.8, -0.3, 1.5], "optB88-vdW": [-4.4, -1.6, 0.4], "RPBE": [-5.0, -2.1, 0.0], "range": [2.2, 1.8, 1.5], "range_without_RPBE": [1.6, 1.3, 1.1]}}, "backward": {"rev-vdW-DF2_zero_point_change_to_the_top_eV": -0.04, "rev-vdW-DF2_prefactor_over_the_top_at_300_°C_per_s": "1.7e+13", "log10_rate_constant_per_s": {"rev-vdW-DF2": [-5.5, -2.1, 0.2], "r²SCAN+rVV10": [-7.3, -3.7, -1.1], "optB88-vdW": [-6.1, -2.7, -0.3], "RPBE": [-4.4, -1.2, 1.0], "range": [2.9, 2.5, 2.1], "range_without_RPBE": [1.8, 1.6, 1.3]}}, "from_the_gas": {"about": "Of an ideal gas that is trapped at every collision, and then either leaves or takes this step, on 15 sites a nm².", "collisions_per_site_and_s_at_10_Pa": [11000.0, 9600.0, 8900.0], "log10_chance_per_collision": {"rev-vdW-DF2": [-14.5, -12.5, -11.1], "r²SCAN+rVV10": [-14.3, -12.3, -10.9], "optB88-vdW": [-14.7, -12.7, -11.3], "RPBE": [-22.8, -19.3, -16.9], "range": [8.5, 7.0, 6.0], "range_without_RPBE": [0.4, 0.4, 0.4]}}}, "in_rev-vdW-DF2": {"apart": {"CH3CH2CH2CH3*": "no bond to the slab", "CH3CH2CH2CH2*": "C to 1 Si", "H*": "H to 1 Mo and 1 Si"}, "along_the_path": {"before": {"eV_against_the_top_on_the_structures_mesh": -1.44, "parting_C1–H3_Å": 1.1, "bonded": "no bond to the slab"}, "top": {"eV_against_the_top_on_the_structures_mesh": 0.0, "parting_C1–H3_Å": 1.45, "bonded": "C to 1 Si; H to 1 Si"}, "after": {"eV_against_the_top_on_the_structures_mesh": -1.38, "parting_C1–H3_Å": 2.42, "bonded": "C to 1 Si; H to 1 Mo"}}, "at_the_top": {"bonds_to_the_slab_Å": {"C1–Si(s)": [2.27], "H3–Si(s)": [1.65]}, "own_bonds_Å": {"C1–C5": 1.53, "C5–C8": 1.53, "C8–C11": 1.53}, "bader_charge_e": -0.35, "bader_charges_e": {"C1": -0.28, "C5": 0.05, "C8": 0.06, "C11": 0.03}, "work_function_eV": {"clean": 5.07, "with_it": 4.49}, "largest_move_of_a_slab_atom_Å": 0.09, "wavenumbers_cm-1": "1247i 24 35 77 114 125 182 193 249 384 502 516 715 767 875 891 959 1019 1047 1064 1096 1200 1266 1270 1290 1320 1359 1364 1421 1440 1448 1457 1587 2913 2925 2930 2941 2947 2968 2999 3004 3014", "structure_Å": "C1 0.00 0.00 1.61; H2 0.96 -0.46 1.89; H3 0.58 0.33 0.32; H4 0.00 1.08 1.83; C5 -1.18 -0.69 2.31; H6 -1.22 -1.75 2.03; H7 -2.13 -0.24 1.97; C8 -1.06 -0.55 3.83; H9 -0.12 -1.01 4.17; H10 -1.02 0.51 4.10; C11 -2.24 -1.23 4.53; H12 -2.29 -2.30 4.29; H13 -3.20 -0.77 4.22; H14 -2.17 -1.13 5.62; Si(s) -0.58 -0.47 -0.54"}}, "notes": ["In RPBE the reactant lies above the free molecule at this structure, so that method's rates here mean little.", "No barrier was sought between the gas and its adsorbed state."], "run_times": ["a search for a fragment's poses with the learned potential PET-MAD (74 atoms): 664 s on 16 vCPUs (Intel Xeon).", "a search for a step's saddles with the learned potential PET-MAD (74 atoms): 1,968 s on 16 vCPUs (Intel Xeon).", "rev-vdW-DF2 search for a saddle and its ends in our DFT code, with the learned potential PET-MAD choosing the steps, 2 runs (74 atoms): 1,151 to 1,564 s each on 16 vCPUs (Intel Xeon).", "rev-vdW-DF2 relaxation of a slab in our DFT code (60 atoms): 35 s on 16 vCPUs (Intel Xeon).", "rev-vdW-DF2 single point on a slab in our DFT code, with a search for lower electronic states, 3 runs (60 to 74 atoms): 21 to 346 s each on 16 vCPUs (AMD EPYC, Intel Xeon).", "r²SCAN+rVV10 single point on a slab in our DFT code, with a search for lower electronic states, 2 runs (60 to 74 atoms): 90 to 94 s each on 16 vCPUs (AMD EPYC, Intel Xeon).", "optB88-vdW single point on a slab in our DFT code, with a search for lower electronic states, 2 runs (60 to 74 atoms): 38 to 88 s each on 16 vCPUs (Intel Xeon).", "RPBE single point on a slab in our DFT code, with a search for lower electronic states, 2 runs (60 to 74 atoms): 21 to 33 s each on 16 vCPUs (AMD EPYC, Intel Xeon).", "searches for saddles and their ends with a learned potential, and not DFT (74 atoms): 30 s on one shared H100.", "rev-vdW-DF2 force constants of an adsorbate by finite differences in our DFT code, 3 runs (74 atoms): 218 to 494 s each on 16 vCPUs (AMD EPYC, Intel Xeon)."]}